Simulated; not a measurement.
{"formula": "C11H14ClNO", "space_group": "P-1", "property": "relaxed structure and formation energy", "method": {"name": "r²SCAN+rVV10", "program": "dft", "known_error": "On molecular and organic crystals with hydrogen in our tests, none with a Hubbard U, it put 14 formation energies 0.1 eV per atom below their measured enthalpies, and made volumes 5% too small, on average. Its competing phases and elements may have used any of our builds. Put on one zero, their energies agreed within 0.13 meV per atom in nine of ten, but about one magnetic run in fifty ended in another state."}, "notes": ["The hull is built from a list of measured and predicted phases of these elements, in the same method. Most of those were relaxed by a learned potential and then loosely by DFT, which in a few left the potential's cell as it was.", "The formation energy leaves out zero-point energy, which matters with so much hydrogen, and in our tests those of compounds rich in N–H bonds lay 0.06 to 0.19 eV per atom below their measured enthalpies.", "The cohesive energy is relative to free atoms, and not to free molecules.", "An organic compound can lie far above the hull and still keep, since its bonds change only over high barriers.", "The groups are judged by their atoms' distances, and leave out bonds to metals.", "A label such as C1 counts that element's sites, in the structure's order.", "The formation energy is relative to graphite, H₂ molecules, O₂ molecules, N₂ molecules and Cl₂ molecules.", "Our list of phases has no other structure of this formula, so none was compared.", "In a crystal of molecules, the gap in r²SCAN+rVV10 was typically 35 to 45% narrower than by G₀W₀ in our tests."], "structure": {"cell": {"a": 5.139, "b": 7.641, "c": 13.125, "alpha": 90.07, "beta": 85.11, "gamma": 77.01}, "sites": [["C", "2i", 0.0128, 0.3815, 0.2464], ["C", "2i", 0.0234, 0.1181, 0.7152], ["C", "2i", 0.1131, 0.2609, 0.4411], ["C", "2i", 0.1376, 0.6347, 0.5771], ["C", "2i", 0.177, 0.8831, 0.104], ["C", "2i", 0.1882, 0.5722, 0.6744], ["C", "2i", 0.1825, 0.2006, 0.5454], ["C", "2i", 0.2257, 0.8181, 0.2119], ["C", "2i", 0.2641, 0.2772, 0.2626], ["C", "2i", 0.3129, 0.2186, 0.3605], ["C", "2i", 0.4073, 0.8011, 0.0256], ["H", "2i", -0.007, 0.849, 0.0821], ["H", "2i", 0.088, 0.9712, 0.7179], ["H", "2i", 0.1408, 0.0301, 0.1035], ["H", "2i", 0.2021, 0.8247, 0.4141], ["H", "2i", 0.1875, 0.1739, 0.7386], ["H", "2i", 0.2942, 0.5987, 0.5151], ["H", "2i", 0.283, 0.671, 0.2113], ["H", "2i", 0.3801, 0.4871, 0.6881], ["H", "2i", 0.3684, 0.8528, 0.9495], ["H", "2i", 0.3929, 0.8664, 0.2393], ["H", "2i", 0.4181, 0.244, 0.1996], ["H", "2i", 0.4045, 0.169, 0.9551], ["H", "2i", 0.436, 0.6551, 0.0216], ["H", "2i", 0.5059, 0.137, 0.3758], ["O", "2i", 0.4152, 0.1809, 0.5695], ["N", "2i", 0.0194, 0.8272, 0.3892], ["Cl", "2i", 0.0532, 0.5444, 0.8758]], "relaxed_in": "r²SCAN+rVV10", "before_relaxation": {"source": "a measured one from the Crystallography Open Database", "space_group": "P-1", "cell": {"a": 5.17, "b": 7.898, "c": 13.298, "alpha": 89.27, "beta": 84.86, "gamma": 77.16}, "sites": [["C", "2i", 0.02, 0.3742, 0.2467], ["C", "2i", 0.0247, 0.1202, 0.7129], ["C", "2i", 0.1173, 0.2617, 0.4408], ["C", "2i", 0.1289, 0.6341, 0.578], ["C", "2i", 0.1747, 0.8751, 0.1074], ["C", "2i", 0.1776, 0.5757, 0.6753], ["C", "2i", 0.1852, 0.2031, 0.5448], ["C", "2i", 0.221, 0.8132, 0.2151], ["C", "2i", 0.2669, 0.27, 0.2635], ["C", "2i", 0.3145, 0.2153, 0.3612], ["C", "2i", 0.407, 0.7969, 0.031], ["H", "2i", 0.0112, 0.8435, 0.0877], ["H", "2i", 0.0719, 0.9918, 0.7152], ["H", "2i", 0.1458, 0.0032, 0.1057], ["H", "2i", 0.162, 0.826, 0.4124], ["H", "2i", 0.1758, 0.1637, 0.7352], ["H", "2i", 0.2642, 0.6026, 0.5241], ["H", "2i", 0.2664, 0.6847, 0.216], ["H", "2i", 0.3439, 0.5027, 0.6879], ["H", "2i", 0.3691, 0.8425, 0.9637], ["H", "2i", 0.3733, 0.8549, 0.2377], ["H", "2i", 0.4005, 0.2369, 0.2092], ["H", "2i", 0.4304, 0.1723, 0.95], ["H", "2i", 0.4317, 0.6703, 0.0302], ["H", "2i", 0.4831, 0.1455, 0.3738], ["O", "2i", 0.4158, 0.1845, 0.5686], ["N", "2i", 0.0164, 0.8251, 0.3909], ["Cl", "2i", 0.0436, 0.5569, 0.8753]]}}, "values": {"formation_energy_eV_per_atom": -0.191, "energy_above_hull_meV_per_atom": 166, "cohesive_energy_eV_per_atom": 4.71, "band_gap_eV": 3.74, "gap_is_direct": false, "least_direct_gap_eV": 3.88, "density_g_per_cm3": 1.41, "volume_Å3_per_atom": 8.93, "magnetic_order": "none", "covalent_groups_of_non_metals_per_formula_unit": {"C11H14ClNO": 1}, "dimensions_of_bonding": 0, "is_polar": false, "nearest_neighbours_Å": {"H–N": 1.02, "C–H": 1.08, "C–O": 1.24, "C–C": 1.39, "C–Cl": 1.74}, "neighbours": {"C1": "2 C at 1.39 Å (122° apart) and 1 Cl at 1.74 Å", "C2": "2 H at 1.09 and 1.10 Å (107° apart), 1 N at 1.45 Å and 1 C at 1.52 Å (N–C–C 112°)", "C3": "3 C (2 at 1.39 and 1 at 1.49 Å)", "C4, C6, C9 and C10": "1 H at 1.08 Å and 2 C at 1.39 Å (C–C–C 119 to 121°)", "C5 and C8": "2 H at 1.10 Å (106 to 107° apart) and 2 C at 1.52 Å (C–C–C 111 to 113°)", "C7": "1 O at 1.24 Å, 1 N at 1.34 Å and 1 C at 1.49 Å", "C11": "3 H at 1.09 Å and 1 C at 1.52 Å", "H1, H2, H3, H5, H6, H7, H8, H9, H10, H11, H12, H13 and H14": "1 C at 1.08 to 1.10 Å", "H4": "1 N at 1.02 Å, facing 1 O at 1.99 Å (N–H···O 167°)", "O": "1 C at 1.24 Å", "N": "1 H at 1.02 Å and 2 C at 1.34 and 1.45 Å (C–N–C 121°)", "Cl": "1 C at 1.74 Å"}, "lowest_mixture_of_other_formulas": [{"formula": "CH4", "space_group": "I-43m", "share_of_atoms": 0.357, "formation_energy_eV_per_atom": -0.258, "structure_is_from": "the Materials Project"}, {"formula": "C", "share_of_atoms": 0.321}, {"formula": "NH4Cl", "space_group": "P-43m", "share_of_atoms": 0.214, "formation_energy_eV_per_atom": -0.706, "structure_is_from": "the Materials Project"}, {"formula": "H2O", "space_group": "R-3", "share_of_atoms": 0.107, "formation_energy_eV_per_atom": -1.067, "structure_is_from": "the Materials Project"}], "energy_above_that_mixture_meV_per_atom": 166}, "measured": ["Measured at 81 K: a = 5.170 Å, b = 7.898 Å, c = 13.298 Å, α = 89.27°, β = 84.86° and γ = 77.16° (Saeed et al., Acta Crystallographica E, 2008; COD 2220333). The relaxed volume is 5.1% smaller. In the measured cell, the relaxed fractional coordinates put every atom but H within 0.11 Å of its measured place, and every H within 0.21 Å. A measured place of H is often rough, above all where it was found with X-rays, which hardly see H and put it too near the atom that it is bonded to."], "notes_on_the_results": {"notes": ["DFT reaches this structure both by itself and after a learned potential has taken the relaxation's first steps. No distortion of lower symmetry was looked for, except any that an order of spins or orbitals brings, so the crystal may be unstable against one.", "Its volume ends 5% smaller than in the measured structure from which it began. The calculation leaves out thermal and zero-point expansion.", "The strongest bonds, judged by their lengths, form separate C₁₁H₁₄ONCl groups, and the shortest contact between those is H–O at 1.99 Å. Between atoms other than H it is O–N at 2.99 Å.", "No moments survive from a start with parallel spins.", "The band gap is indirect, from the zone-boundary point k = (0, 0.5, −0.5) to the zone-boundary point k = (0.5, 0, 0). The least direct gap lies at a point near k = (0.48, 0.04, −0.08). Here k is in the reciprocal axes of the conventional cell."]}, "run_times": {"relaxation_and_ground_state": ["The learned potential PET-MAD, first guess at the structure, which DFT may not use (56 atoms): 31 s on 4 vCPUs (AMD EPYC).", "r²SCAN+rVV10 single point, 2 runs (56 atoms, 24 k-points, spin-polarised): 15 to 19 s each on 16 vCPUs (Intel Xeon).", "r²SCAN+rVV10 relaxation, 5 runs (56 atoms): from 11 s (80 k-points, 2 steps) to 38 s (24 k-points, 12 steps) on 16 vCPUs, summing to 1.8 min.", "r²SCAN+rVV10 single point with band energies, 3 runs (56 atoms, 24 k-points): from 16 s (bands at 30 k-points) to 24 s (bands at 77 k-points) on 16 vCPUs (Intel Xeon), summing to 57 s.", "Together these used 55 vCPU-minutes."]}}